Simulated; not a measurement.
{"formula": "YFe3", "space_group": "P6_3/mmc", "property": "relaxed structure and formation energy", "method": {"name": "r²SCAN", "program": "dft", "known_error": "On magnetic metals in our tests, it missed measured formation enthalpies by 0.08 eV per atom and volumes by 2% on average. Its competing phases and elements may have used one too. Put on one zero, their energies agreed within 0.13 meV per atom in nine of ten, but about one magnetic run in fifty ended in another state."}, "notes": ["A learned potential took the relaxation's first steps, and DFT finished it. No distortion of lower symmetry was looked for, except any that an order of spins or orbitals brings, so the crystal may be unstable against one.", "The hull is built from a list of measured and predicted phases of these elements, in the same method. Most of those were relaxed by a learned potential and then loosely by DFT, which in a few left the potential's cell as it was.", "In our tests the cohesive energies of 22 transition metals missed by 0.4 eV per atom on average, and a compound carries its elements' errors in proportion.", "The states at the Fermi level are averaged over about 0.1 eV.", "A label such as Y1 counts that element's sites, in the structure's order.", "r²SCAN puts the magnetic metals Cr, Fe and Co too low in energy beside many of their compounds, so one that has been made can seem unstable, most of all where that element is among its competing phases. In our tests, the formation energies of CoSb, Co₂P, Zr₂Co, HfCo₂, FeGe, FeSi and Cr₃Si lay about 0.1 to 0.2 eV per atom above measured ones, but those of Pt's alloys with Cr or Fe (CrPt₃, FePt, FePt₃ and Fe₃Pt) lay about as far below.", "r²SCAN can give a metal moments that are too large, or that the real one lacks, and can choose the wrong order."], "caution": "Some of these results are doubtful; see the notes after them.", "values": {"formation_energy_eV_per_atom": 0.011, "energy_above_hull_meV_per_atom": 28, "cohesive_energy_eV_per_atom": 4.52, "band_gap_eV": 0.0, "states_at_fermi_level_per_eV_per_atom": 0.53, "unenhanced_sommerfeld_coefficient_mJ_per_K2_per_mol_of_atoms": 1.24, "density_g_per_cm3": 6.74, "volume_Å3_per_atom": 15.78, "magnetic_order": "ferrimagnetic", "kind_of_order_is_decided_in_this_method": true, "net_moment_μB_per_formula_unit": 6.49, "dimensions_of_bonding": 3, "is_polar": false, "nearest_neighbours_Å": {"Fe–Fe": 2.46, "Y–Fe": 2.99}, "neighbours": {"Y1": "18 Fe (6 at 2.99 and 12 at 3.25 Å) and 2 Y at 3.47 Å", "Y2": "12 Fe (6 at 3.00, 3 at 3.05 and 3 at 3.10 Å) and 4 Y (3 at 3.23 and 1 at 3.47 Å)", "Fe1": "6 Fe at 2.58 Å and 6 Y at 3.05 Å [icosahedron]", "Fe2": "9 Fe (6 at 2.46 and 3 at 2.99 Å) and 3 Y at 2.99 Å", "Fe3": "9 Fe (6 at 2.47 and 3 at 2.99 Å) and 3 Y at 2.99 Å", "Fe4": "7 Fe at 2.46 to 2.61 Å and 5 Y (2 at 3.00, 1 at 3.10 and 2 at 3.25 Å) [icosahedron]"}, "lowest_mixture_of_other_formulas": [{"formula": "Y6Fe23", "space_group": "Fm-3m", "share_of_atoms": 0.946, "formation_energy_eV_per_atom": -0.017, "structure_is_from": "the Materials Project"}, {"formula": "Y", "share_of_atoms": 0.054}], "energy_above_that_mixture_meV_per_atom": 28}, "measured": ["Measured on YFe3 (R-3m): net moment 1.33 μB/atom (at 2 K, by SQUID magnetometry, on a polycrystal).", "Measured on YFe3 (R-3m): net moment 1.22 μB/atom (at a low temperature)."], "structure": {"cell": {"a": 5.187, "c": 16.257}, "sites": [["Y", "2c", "1/3", "2/3", 0.25], ["Y", "4f", "1/3", "2/3", 0.0368], ["Fe", "2a", 0, 0, 0], ["Fe", "2b", 0, 0, 0.25], ["Fe", "2d", "1/3", "2/3", 0.75], ["Fe", "12k", 0.1655, 0.331, 0.6298]], "relaxed_in": "r²SCAN", "before_relaxation": {"source": "a calculated one from the Materials Project", "space_group": "P6_3/mmc", "cell": {"a": 5.157, "c": 16.04}, "sites": [["Y", "2c", "1/3", "2/3", 0.25], ["Y", "4f", "1/3", "2/3", 0.0369], ["Fe", "2a", 0, 0, 0], ["Fe", "2b", 0, 0, 0.25], ["Fe", "2d", "1/3", "2/3", 0.75], ["Fe", "12k", 0.166, 0.332, 0.6296]]}}, "notes_on_the_results": {"notes": ["The formation energy is relative to hcp Y (ferromagnetic in r²SCAN, unlike the real metal; the moments lower it by about 40 meV per atom) and ferromagnetic bcc Fe.", "Another structure of this formula, one from the Materials Project in space group R-3m, is level with the crystal, and has nearly the same volume.", "The relaxed crystal is itself among the listed phases, one from the Materials Project, and the Materials Project or the COD lists a sample in its space group."]}, "run_times": {"relaxation_and_ground_state": ["r²SCAN single point (24 atoms, 50 k-points, spin-polarised): 64 s on 4 vCPUs (AMD EPYC).", "r²SCAN single point, 7 runs (24 atoms, 192 k-points, spin-polarised, light settings): 31 to 77 s each on 16 vCPUs (AMD EPYC), summing to 5.7 min.", "r²SCAN single point (24 atoms, 192 k-points, spin-polarised, light settings): 28 min on 32 vCPUs (Intel Xeon).", "r²SCAN relaxation, 3 runs (24 atoms, spin-polarised): from 44 s (192 k-points, 6 steps) to 96 s (147 k-points, 7 steps) on 16 vCPUs (AMD EPYC), summing to 3.2 min.", "r²SCAN single point (24 atoms, 192 k-points, light settings): 27 s on 4 vCPUs (AMD EPYC).", "r²SCAN single point, 10 runs (spin-polarised): from 16 s to 2.2 min (both of those: 24 atoms, 192 k-points, light settings) on 16 vCPUs (AMD EPYC), summing to 10 min.", "r²SCAN single point, with its SCF unconverged (24 atoms, 192 k-points, spin-polarised, light settings): 12 min on 16 vCPUs (AMD EPYC).", "r²SCAN relaxation (24 atoms, 147 k-points, spin-polarised, 7 steps): 5.0 min on 16 vCPUs (AMD EPYC).", "r²SCAN single point with band energies (24 atoms, 300 k-points, bands at 78 k-points, spin-polarised): 62 s on 16 vCPUs (AMD EPYC).", "Together these used 25 vCPU-hours."]}}